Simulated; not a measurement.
{"formula": "In5Te6", "space_group": "C2/m", "property": "plasma frequency and Fermi velocity", "method": {"name": "r²SCAN+rVV10", "program": "The DFT code and BoltzTraP2 26.3.1", "known_error": "In our tests on 28 metals, its plasma frequencies missed the measured ones by 13% in the median and were mostly too high, most of all in the magnets Fe and FeSn, at 1.7 and 2.6 times the measured."}, "notes": ["BoltzTraP2 interpolated the bands from 1241 irreducible k-points. The sums over the Fermi surface are at 300 K, without spin–orbit coupling. The plasma frequency is Drude's, unscreened. All electrons are taken to have one mean free path λ, which isn't calculated. Correlations that make electrons heavier are left out."], "structure": {"cell": {"a": 7.425, "b": 12.85, "c": 7.451, "beta": 109.83}, "sites": [["In", "2a", 0, 0, 0], ["In", "4g", 0, 0.3232, 0], ["In", "4h", 0, 0.1628, 0.5], ["Te", "4i", 0.2534, 0, 0.7567], ["Te", "8j", 0.2461, 0.3357, 0.746]], "relaxed_in": "r²SCAN+rVV10", "starting_structure": "a calculated one from the Alexandria database"}, "values": {"plasma_frequency_eV": 4.01, "rms_fermi_velocity_1e5_m_per_s": 8.67, "resistivity_times_mean_free_path_1e-16_ohm_m2": 28.0, "lowest_plasma_frequency_eV": 3.84, "highest_plasma_frequency_eV": 4.3, "resistivity_times_mean_free_path_along_best_axis_1e-16_ohm_m2": 24.6, "resistivity_times_mean_free_path_along_worst_axis_1e-16_ohm_m2": 30.5}, "ground_state": {"method": "r²SCAN+rVV10", "program": "dft", "energy_above_hull_meV_per_atom": 26, "magnetic_order": "none"}, "notes_on_the_results": {"notes": ["The plasma frequency is 4.30 eV at 2° from the normal to the bc plane, 3.88 along b and 3.84 at 2° from c, with a root mean square of 4.01. On their own k-mesh, these sums have 0.25 states per eV and atom at the Fermi level.", "The resistivity times λ is 24.6 × 10⁻¹⁶ Ω m² at 8° from the normal to the bc plane, 29.5 along b and 30.5 at 8° from c, with a harmonic mean of 28.0."]}, "run_times": {"this_property": ["r²SCAN+rVV10 single point with band energies, 7 runs (11 atoms, 135 k-points): from 12 s (bands at 183 k-points) to 73 s (bands at 1,241 k-points) on 16 vCPUs (AMD EPYC), summing to 3.9 min.", "BoltzTraP2, band interpolation and Boltzmann transport, 4 runs (11 atoms, 4 bands): from 7 s (77 irreducible k-points) to 11 s (1,241 irreducible k-points) on 4 vCPUs (AMD EPYC), summing to 36 s.", "Together these used 65 vCPU-minutes."]}}